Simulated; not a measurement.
{"material": "amorphous Hf₄₈Al₄₀La₁₂ oxide", "family": "amorphous high-κ oxides", "design": {"base": "Hf", "second": "Al", "second_percent": 40, "third": "La", "third_percent": 12, "fourth": null, "fourth_percent": 0, "nitrogen": 0}, "nominal_atomic_percent": {"Al": 14.6, "Hf": 17.52, "La": 4.38, "O": 63.5}, "method": "One cell of this glass, which learned potentials quenched from the melt and DFT then relaxed. One cell's values scatter about the glass's. Springs kept the hot anions from pairing. So fast a quench leaves more disorder than a real glass has, and the composition may really crystallise or unmix. VASP then calculated the cells in r²SCAN+rVV10 at one k-point, without spin. A cell counts as relaxed if no force is over 0.15 eV/Å. A learned potential proposes how the ions follow a strain or a field, and directions in which it slides are pinned. That can leave one cell's modulus a fifth too high. The moduli are Voigt's averages, an upper bound. Neighbours are counted within 1.32 times the cation's usual distance to its three nearest anions, and their means are over the cations. The mean bond length averages each kind of bond's median. The formation energy is from the elements' crystals and molecules, whose runs had their own cutoff and k-meshes, with no correction. The electrons' responses are plain r²SCAN's. The spectrum is of independent electrons on a finer mesh, with the empty bands raised by HSE06's shift. Tauc's line is fitted where α is 30,000 to 200,000 per cm, and no gap is given where it ends well below the cells' lowest transitions. The index is at 633 nm, from ε∞ in a finite field, with that spectrum's dispersion.", "check_against_measurements": {"summary": "Against measurements on dense films and bulk glasses of oxides and oxynitrides, this method's mean error, and its root-mean-square error in a change, were: density 1% low and 5% (45 cases); Young's modulus 18% low and 21% (29 cases); index 1% high and 3% (34 cases); dielectric constant κ 3% low and 37% (76 cases); Tauc gap 13% low and 23% (31 cases, and 1 with no value). Over amorphous materials of all sorts, they were 1% high and 2% for 50 bond lengths, and 1% high and 13% for 53 coordination numbers. No formation energy or thermal conductivity was compared.", "properties": {"density": {"bar": "met", "least_change_taken_as_resolved": "12%"}, "Young's modulus": {"bar": "missed, with an error in a change of 21% (23% among films), against a bar of 11% and 64% for predicting no change", "least_change_taken_as_resolved": "26%"}, "refractive index": {"bar": "missed, with an error in a change of 4.1% among films, against a bar of 3.5% and 19% for predicting no change", "least_change_taken_as_resolved": "7%"}, "dielectric constant κ": {"bar": "missed, with an error in a change of 37% (45% among films), against a bar of 15% and 90% for predicting no change", "least_change_taken_as_resolved": "57%"}, "Tauc gap": {"bar": "missed, with an error in a change of 23%, against a bar of 9% and 39% for predicting no change", "least_change_taken_as_resolved": "26%"}, "mean bond length": {"bar": "missed, with an error in a change of 2.7% among films, against a bar of 2% and 22% for predicting no change", "least_change_taken_as_resolved": "4%"}, "mean coordination number": {"bar": "missed, with an error in a change of 13% (15% among films), against a bar of 10% and 69% for predicting no change", "least_change_taken_as_resolved": "17%"}}}, "atoms_in_the_cell": {"Al": 15, "Hf": 17, "La": 5, "O": 64}, "density_g_per_cm3": 6.872, "youngs_modulus_gpa": 136.028, "mean_coordination": 5.676, "mean_bond_length_angstrom": 2.057, "formation_energy_ev_per_atom": -3.554, "bulk_modulus_gpa": 111.164, "shear_modulus_gpa": 52.478, "failures": [], "structure_from_the_learned_potential": {"cubic_cell_side_angstrom": 10.772, "positions_angstrom": {"Al": [[6.146, 0.897, 7.228], [8.599, 6.657, 1.689], [0.069, 6.126, 7.443], [7.391, 6.994, 4.405], [5.841, 3.656, 8.693], [7.524, 9.361, 0.098], [5.709, 5.628, 6.724], [1.692, 6.545, 2.785], [5.432, 4.191, 4.407], [1.479, 9.878, 8.634], [0.904, 2.404, 0.793], [8.337, 10.276, 4.456], [6.338, 0.713, 0.933], [0.175, 4.765, 1.33], [5.473, 1.497, 4.229]], "Hf": [[4.471, 6.592, 2.341], [10.211, 8.006, 4.673], [8.935, 4.596, 10.067], [8.541, 3.311, 6.599], [4.437, 8.657, 7.166], [6.006, 6.826, 9.479], [9.827, 7.609, 9.735], [3.662, 1.74, 9.741], [0.114, 0.549, 5.761], [2.672, 1.676, 2.873], [0.051, 4.351, 4.909], [8.04, 8.573, 7.121], [5.953, 4.129, 0.937], [5.645, 9.393, 3.508], [3.243, 2.446, 6.085], [2.53, 9.524, 4.039], [2.739, 5.747, 5.85]], "La": [[9.308, 0.945, 9.097], [10.669, 9.897, 1.544], [2.844, 5.467, 9.783], [3.903, 9.284, 0.169], [8.512, 2.456, 2.881]], "O": [[9.908, 4.887, 6.638], [8.954, 3.839, 4.535], [0.841, 2.49, 2.614], [6.379, 2.284, 1.662], [9.538, 0.857, 4.197], [2.614, 6.518, 1.273], [7.666, 5.183, 1.314], [10.049, 7.734, 7.698], [6.334, 9.854, 1.632], [8.648, 7.191, 5.75], [9.204, 3.23, 8.619], [1.849, 5.896, 7.644], [0.705, 6.38, 5.372], [4.975, 0.532, 10.669], [7.921, 0.342, 0.195], [7.056, 8.806, 4.914], [3.873, 8.588, 2.574], [2.1, 0.985, 4.993], [8.013, 6.421, 9.65], [0.036, 1.031, 0.157], [6.098, 8.622, 10.247], [4.098, 7.704, 9.095], [5.119, 4.722, 2.727], [0.587, 5.189, 2.969], [10.089, 6.201, 0.769], [6.845, 4.197, 7.234], [4.399, 4.324, 5.955], [0.628, 8.895, 9.975], [2.843, 2.477, 8.003], [9.319, 9.267, 3.359], [4.213, 9.2, 5.127], [10.539, 2.48, 6.062], [1.955, 3.898, 5.392], [1.357, 4.067, 0.242], [6.472, 7.243, 7.484], [8.477, 9.182, 9.126], [7.031, 3.837, 9.978], [5.013, 5.246, 8.46], [4.961, 1.277, 5.956], [1.003, 8.103, 3.084], [6.223, 7.42, 2.965], [3.074, 6.309, 3.877], [8.877, 6.717, 3.393], [6.347, 5.674, 5.015], [0.321, 0.134, 7.767], [1.886, 10.595, 2.485], [9.206, 9.84, 5.986], [6.145, 9.906, 7.406], [4.293, 6.821, 6.39], [6.585, 2.884, 4.396], [0.894, 9.409, 5.202], [7.826, 1.437, 7.045], [5.453, 1.946, 8.477], [2.699, 1.919, 0.858], [8.723, 8.266, 0.808], [6.863, 0.35, 3.94], [4.362, 0.344, 3.274], [5.117, 6.064, 0.437], [4.046, 2.732, 3.989], [4.485, 3.574, 10.315], [2.63, 10.764, 9.643], [10.499, 5.721, 9.172], [9.757, 3.506, 0.883], [2.63, 9.256, 7.468]]}}, "structure_relaxed_by_dft": {"cubic_cell_side_angstrom": 10.761, "positions_angstrom": {"Al": [[6.146, 0.895, 7.225], [8.592, 6.666, 1.685], [0.068, 6.115, 7.403], [7.392, 6.977, 4.404], [5.803, 3.657, 8.678], [7.536, 9.357, 0.062], [5.688, 5.623, 6.713], [1.679, 6.554, 2.764], [5.438, 4.175, 4.405], [1.494, 9.863, 8.629], [0.902, 2.407, 0.824], [8.327, 10.256, 4.46], [6.336, 0.708, 0.955], [0.164, 4.773, 1.322], [5.48, 1.488, 4.226]], "Hf": [[4.457, 6.583, 2.34], [10.21, 7.983, 4.693], [8.918, 4.623, 10.035], [8.502, 3.309, 6.554], [4.45, 8.634, 7.151], [6.005, 6.783, 9.468], [9.837, 7.616, 9.712], [3.655, 1.742, 9.761], [0.109, 0.526, 5.763], [2.66, 1.681, 2.901], [0.058, 4.321, 4.89], [8.021, 8.568, 7.118], [5.936, 4.135, 0.94], [5.64, 9.37, 3.517], [3.25, 2.43, 6.095], [2.537, 9.512, 4.044], [2.734, 5.723, 5.825]], "La": [[9.32, 0.979, 9.1], [10.638, 9.887, 1.588], [2.81, 5.477, 9.755], [3.939, 9.258, 0.169], [8.534, 2.428, 2.846]], "O": [[9.895, 4.864, 6.612], [8.958, 3.811, 4.496], [0.819, 2.509, 2.645], [6.384, 2.292, 1.669], [9.557, 0.816, 4.144], [2.596, 6.536, 1.254], [7.656, 5.201, 1.289], [10.045, 7.731, 7.671], [6.299, 9.821, 1.611], [8.634, 7.181, 5.753], [9.149, 3.237, 8.598], [1.845, 5.887, 7.616], [0.696, 6.361, 5.372], [4.986, 0.55, 10.665], [7.929, 0.348, 0.23], [7.046, 8.797, 4.93], [3.867, 8.58, 2.575], [2.094, 0.986, 5.004], [8.025, 6.455, 9.613], [0.021, 1.033, 0.206], [6.125, 8.595, 10.196], [4.101, 7.693, 9.084], [5.118, 4.725, 2.737], [0.583, 5.197, 2.959], [10.074, 6.206, 0.748], [6.815, 4.197, 7.227], [4.393, 4.312, 5.943], [0.664, 8.879, 9.97], [2.862, 2.504, 8.015], [9.281, 9.218, 3.375], [4.221, 9.18, 5.124], [10.502, 2.457, 6.046], [1.963, 3.863, 5.38], [1.356, 4.058, 0.253], [6.445, 7.232, 7.472], [8.495, 9.212, 9.119], [6.985, 3.939, 9.947], [4.968, 5.239, 8.438], [4.961, 1.264, 5.951], [0.997, 8.106, 3.098], [6.205, 7.403, 2.987], [3.048, 6.312, 3.866], [8.876, 6.689, 3.39], [6.351, 5.657, 5.015], [0.329, 0.133, 7.774], [1.883, 10.59, 2.494], [9.188, 9.848, 5.996], [6.144, 9.891, 7.406], [4.284, 6.805, 6.362], [6.602, 2.869, 4.428], [0.892, 9.397, 5.209], [7.821, 1.426, 7.021], [5.456, 1.937, 8.482], [2.695, 1.928, 0.888], [8.725, 8.268, 0.8], [6.863, 0.339, 3.91], [4.345, 0.334, 3.298], [5.095, 6.069, 0.443], [4.066, 2.728, 3.986], [4.478, 3.572, 10.321], [2.645, 10.752, 9.639], [10.496, 5.721, 9.14], [9.733, 3.518, 0.868], [2.64, 9.253, 7.448]]}}, "run_times": ["melt and quench on the learned potential PET-MAD-S 1.6 (with VASP's single points, to correct its pressure), 6 runs (96 to 101 atoms): 5,399 to 7,062 s each on 4 vCPUs (AMD EPYC).", "r²SCAN+rVV10 relaxation in VASP, 6 runs (96 to 101 atoms): 299 to 5,602 s each on 16 vCPUs (AMD EPYC, Intel Xeon).", "r²SCAN response to a field in VASP, 4 runs (96 to 101 atoms): 943 to 2,367 s each on 16 vCPUs (AMD EPYC, Intel Xeon).", "r²SCAN+rVV10 force constants in VASP, 4 runs (96 to 101 atoms): 658 to 1,831 s each on 16 vCPUs (AMD EPYC).", "r²SCAN+rVV10 elastic constants in VASP, 6 runs (96 to 101 atoms): 1,105 to 2,067 s each on 16 vCPUs (AMD EPYC, Intel Xeon).", "HSE06 levels in VASP, 4 runs (96 to 101 atoms): 240 to 311 s each on 16 vCPUs (AMD EPYC).", "r²SCAN optical spectrum in VASP, 4 runs (96 to 101 atoms): 717 to 922 s each on 16 vCPUs (AMD EPYC, Intel Xeon)."]}